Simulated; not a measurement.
{"formula": "Sc2OCl2", "space_group": "C2/m", "property": "band gap and magnetic moments under pressure", "method": {"name": "r²SCAN+rVV10, from cells of slightly less and more volume with the shape and atoms relaxed, at 0 K", "program": "dft", "known_error": "In our tests of r²SCAN on nine mostly stiff crystals without moments, the gap's dE/d ln V was on average 1.0 eV from the measured one and its dE/dP 7 meV per GPa, though a soft crystal's error per GPa can be many times that, and those tests say nothing of a magnet's slopes."}, "notes": ["Its molecules, chains or layers are only weakly bound to one another, so the modulus, and any slope per GPa, is rough.", "The remaining notes are on the crystal's structure and ground state.", "r²SCAN+rVV10 can choose the wrong magnetic order, or give one to a crystal that really has none."], "caution": "Some of these results are doubtful; see the notes after them.", "values": {"gap_slope_with_pressure_meV_per_GPa": -16.3, "gap_slope_with_log_volume_eV": 0.52, "least_direct_gap_slope_with_log_volume_eV": 0.64, "log_moment_slope_with_log_volume": 0.05, "hydrostatic_bulk_modulus_GPa": 32.1}, "structure": {"cell": {"a": 17.978, "b": 3.545, "c": 6.177, "beta": 96.58}, "sites": [["Sc", "4i", 0.1753, 0, 0.3844], ["Sc", "4i", 0.3219, 0, 0.0936], ["O", "4i", 0.2071, 0, 0.0776], ["Cl", "4i", 0.0898, 0, 0.6917], ["Cl", "4i", 0.4182, 0, 0.798]], "relaxed_in": "r²SCAN+rVV10", "starting_structure": "a calculated one from the Alexandria database"}, "ground_state": {"method": "r²SCAN+rVV10", "program": "dft", "energy_above_hull_meV_per_atom": 13, "band_gap_eV": 0.33, "magnetic_order": "ferrimagnetic", "kind_of_order_is_decided_in_this_method": false}, "notes_on_the_results": {"notes": ["With 1% less and more volume (steps of 0.01 in ln V), and the shape and atoms relaxed, in the same magnetic order, the pressure changes by +0.35 and −0.30 GPa, which is a bulk modulus of 32.1 GPa. Each 1% of volume changes a by 0.67%, b by 0.16% and c by 0.16%, and the angles too.", "The r²SCAN+rVV10 gap changes by −5 meV when squeezed and by +6 meV when stretched, so dE/d ln V is 0.52 eV and dE/dP is −16.3 meV per GPa.", "The least direct gap changes by −6 meV when squeezed and by +7 meV when stretched, so its dE/d ln V is 0.64 eV and its dE/dP is −20.0 meV per GPa.", "The integral of the spin density's size, which is 0.16 μB per atom, changes by −0.03% when squeezed and by +0.07% when stretched, so d ln m/d ln V is 0.05.", "A slope of under 1 eV in the volume is within the method's error, so even its sign is unsure.", "The remaining notes are on the crystal's structure and ground state.", "The magnetic order is undecided, since a rougher run with opposed spins, which are slight within the atomic spheres, ended near or below parallel spins and wasn't followed up.", "In r²SCAN+rVV10, a gap as narrow as this crystal's is often half the real one, or less."]}, "run_times": {"this_property": ["r²SCAN+rVV10 relaxation in a fixed cell, 9 runs (10 atoms, 225 k-points, spin-polarised): from 21 s (5 steps) to 89 s (3 steps) on 16 vCPUs, summing to 6.7 min.", "r²SCAN+rVV10 single point with band energies, 3 runs (10 atoms, 225 k-points, bands at 80 k-points, spin-polarised): 22 to 27 s each on 16 vCPUs (Intel Xeon), summing to 74 s.", "Together these used 2.1 vCPU-hours."]}}